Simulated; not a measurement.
{"formula": "MnPd6Zn5", "space_group": "Cmmm", "property": "plasma frequency and Fermi velocity", "method": {"name": "r²SCAN", "program": "The DFT code and BoltzTraP2 26.3.1", "known_error": "In our tests on 28 metals, its plasma frequencies missed the measured ones by 13% in the median and were mostly too high, most of all in the magnets Fe and FeSn, at 1.7 and 2.6 times the measured."}, "notes": ["BoltzTraP2 interpolated the bands from 5280 irreducible k-points. The sums over the Fermi surface are at 300 K, without spin–orbit coupling. The plasma frequency is Drude's, unscreened. All electrons are taken to have one mean free path λ, which isn't calculated. Correlations that make electrons heavier are left out.", "These are the figures of the magnetic order that is given, and can change much with that order.", "The remaining notes are on the crystal's structure and ground state.", "r²SCAN can give a metal moments that are too large, or that the real one lacks, and can choose the wrong order."], "values": {"plasma_frequency_eV": 5.06, "rms_fermi_velocity_1e5_m_per_s": 8.29, "resistivity_times_mean_free_path_1e-16_ohm_m2": 16.8, "lowest_plasma_frequency_eV": 3.3, "highest_plasma_frequency_eV": 6.42, "resistivity_times_mean_free_path_along_best_axis_1e-16_ohm_m2": 11.0, "resistivity_times_mean_free_path_along_worst_axis_1e-16_ohm_m2": 32.5}, "structure": {"cell": {"a": 4.09, "b": 12.263, "c": 6.742}, "sites": [["Mn", "2a", 0, 0, 0], ["Pd", "4l", 0, 0.5, 0.255], ["Pd", "8n", 0, 0.168, 0.2521], ["Zn", "2d", 0, 0, 0.5], ["Zn", "4i", 0, 0.3347, 0], ["Zn", "4j", 0, 0.3341, 0.5]], "relaxed_in": "r²SCAN", "starting_structure": "a calculated one from the Alexandria database"}, "ground_state": {"method": "r²SCAN", "program": "dft", "energy_above_hull_meV_per_atom": 7, "magnetic_order": "antiferromagnetic"}, "notes_on_the_results": {"notes": ["The plasma frequency is 6.42 eV along c, 4.99 along a and 3.30 along b, with a root mean square of 5.06. On their own k-mesh, these sums have 0.20 states per eV and atom at the Fermi level.", "The resistivity times λ is 11.0 × 10⁻¹⁶ Ω m² along c, 17.5 along a and 32.5 along b, with a harmonic mean of 16.8."]}, "run_times": {"this_property": ["r²SCAN single point with band energies, 43 runs (24 atoms, 288 k-points, spin-polarised): from 48 s (bands at 54 k-points) to 4.0 min (bands at 276 k-points) on 16 vCPUs, summing to 89 min.", "BoltzTraP2, band interpolation and Boltzmann transport, 5 runs (24 atoms, 20 bands): from 12 s (134 irreducible k-points) to 49 s (1,930 irreducible k-points) on 4 vCPUs (AMD EPYC), summing to 1.9 min.", "BoltzTraP2, band interpolation and Boltzmann transport (24 atoms, 20 bands, 5,280 irreducible k-points): 91 s on 32 vCPUs (AMD EPYC).", "Together these used 25 vCPU-hours."]}}